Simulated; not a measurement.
{"material": "amorphous In₅₀Hf₂₆Zr₂₄ oxide", "nominal_atomic_percent": {"Hf": 9.45, "In": 18.18, "O": 63.64, "Zr": 8.73}, "how_its_cells_were_made": "The learned potential PET-MAD-S 1.6 cooled 6 melts of about 99 atoms (starting temperature 4100 to 4500 K) at 91 to 99 K/ps, with its pressure corrected to DFT's, to 45% of their starting temperature, and then to 300 K in a few ps. VASP, in r²SCAN+rVV10 without spin, then relaxed each glass's atoms and volume at 0 K. Springs kept the hot anions from pairing. So fast a quench leaves more disorder than a real glass has, and the composition may really crystallise or unmix.", "cell": "Number 6 of 6. One cell's values scatter about the glass's.", "atoms_in_the_cell": {"Hf": 9, "In": 18, "O": 63, "Zr": 9}, "structure": {"method": "A learned potential's quench, last relaxed in r²SCAN+rVV10 by our DFT code.", "cubic_cell_side_angstrom": 10.832, "positions_angstrom": {"Hf": [[7.8, 6.98, 3.02], [5.28, 8.9, 3.8], [0.68, 1.34, 0.57], [5.02, 5.35, 3.53], [3.06, 6.94, 1.28], [6.21, 2.17, 4.38], [2.98, 0.34, 5.45], [3.37, 10.2, 10.61], [4.03, 8.9, 7.53]], "In": [[6.48, 6.47, 6.51], [4.22, 3.56, 6.38], [6.57, 3.78, 8.51], [0.96, 4.6, 0.02], [6.26, 0.82, 1.22], [0.09, 6.46, 2.98], [0.61, 2.71, 7.59], [0.04, 1.76, 3.84], [3.31, 2.63, 9.67], [8.89, 10.03, 2.41], [5.99, 0.67, 7.9], [9.87, 7.87, 5.45], [8.89, 0.85, 9.63], [6.27, 8.67, 10.65], [3.31, 2.37, 2.29], [2.61, 7.55, 5.08], [1.75, 9.8, 2.63], [9.08, 4.36, 5.64]], "O": [[6.82, 5.2, 2.33], [5.39, 7.53, 8.11], [10.36, 5.75, 9.8], [10.15, 2.43, 5.72], [4.15, 5.13, 1.63], [4.52, 7.43, 2.71], [7.68, 7.59, 1.05], [1.44, 5.7, 1.67], [7.9, 10.49, 7.88], [2.55, 9.28, 8.9], [1.69, 3.9, 8.95], [4.64, 10.54, 6.6], [0.73, 6.62, 5.12], [4.27, 1.86, 5.06], [10.26, 9.89, 9.33], [4.64, 4.34, 9.94], [8.05, 7.91, 6.53], [2.58, 0.56, 1.49], [2.42, 8.81, 0.75], [1.83, 0.95, 7.04], [8.85, 6.17, 4.56], [10.74, 7.71, 7.74], [9.71, 8.17, 3.23], [2.01, 2.96, 0.69], [10.14, 1.11, 7.83], [5.07, 9.92, 1.03], [2.25, 9.29, 6.33], [6.13, 0.54, 3.28], [7.23, 8.94, 3.28], [1.89, 7.78, 3.07], [0.04, 4.77, 6.87], [5.71, 4.2, 5.09], [3.2, 5.49, 4.51], [10.34, 2.28, 10.16], [7.21, 4.82, 10.32], [1.91, 2.9, 3.71], [6.27, 6.78, 4.39], [2.04, 0.81, 9.8], [2.22, 3.54, 6.41], [10.8, 10.58, 1.63], [10.5, 4.38, 3.83], [9.31, 5.64, 1.67], [1.3, 0.21, 4.28], [10.28, 2.43, 1.96], [4.64, 7.28, 10.68], [7.83, 7.71, 9.43], [7.36, 2.7, 1.34], [10.12, 9.76, 6.42], [7.8, 4.86, 7.19], [5.04, 10.02, 9.23], [3.62, 10.0, 3.86], [2.29, 6.21, 10.05], [4.57, 8.11, 5.59], [4.7, 2.09, 0.47], [2.77, 6.74, 7.48], [7.13, 1.92, 9.24], [5.13, 5.08, 7.53], [9.15, 0.41, 4.13], [8.02, 3.2, 4.09], [4.69, 2.36, 8.07], [7.07, 1.52, 6.14], [5.12, 3.23, 2.83], [7.92, 10.57, 0.49]], "Zr": [[0.93, 10.18, 7.91], [5.72, 4.02, 0.85], [0.94, 6.1, 8.18], [4.12, 6.15, 9.06], [1.43, 4.5, 4.89], [8.55, 6.22, 10.62], [8.75, 3.72, 2.35], [8.98, 0.69, 6.15], [8.92, 8.76, 8.16]]}}, "density": {"method": "The volume that VASP's r²SCAN+rVV10 gave after the learned potential's quench.", "known_error": "It was 4% from the measured density (root mean square) in 45 oxide glasses and dense films.", "g_per_cm3": 7.19}, "thermal_conductivity": {"method": "Calculated by the harmonic theory of Allen and Feldman, in r²SCAN+rVV10 without spin, by our plane-wave PAW DFT code. That relaxed the cell's atoms again at its volume, to 0.003 eV/Å, and found its force constants by perturbation theory, at 500 eV and Γ. They were interpolated to 4×4×4 wavevectors, with the long-ranged forces of the Born charges. A mode's diffusivity sums its couplings to the others by the heat flux, and we gave that sum's delta function a Gaussian's standard deviation of 1.1 meV, which is four spacings of the lower half of the modes. The modes have Bose–Einstein statistics, and the structure is frozen at every temperature. Anharmonicity, the long free paths of sound waves, any electrons' heat and a film's interfaces are left out.", "known_error": "It usually reads low, and it failed its check on films. For about 55 bulk oxide glasses at room temperature, it gave a median 0.8 of the measured value, and 0.65 to 1.1 for eight in ten. About a quarter of those were measured as diffusivities, which we multiplied by our own heat capacities. For 19 oxide and nitride films the median was 0.8 too, but that range was 0.5 to 1.6, and it predicted the changes between one laboratory's films no better than assuming none. In–Zn and In–Ga–Zn oxides read 0.45 to 0.75, and no oxide of Hf or Zr could be checked. Other temperatures are nearly unchecked, and the cold values can be much lower still, as Si₃N₄'s was at 100 K.", "at_300_k_w_per_m_k": 0.841, "along_x_y_and_z_at_300_k_w_per_m_k": [0.882, 0.825, 0.818], "by_temperature_w_per_m_k": {"100 K": 0.431, "150 K": 0.59, "200 K": 0.704, "250 K": 0.785, "300 K": 0.841, "400 K": 0.91, "500 K": 0.948, "600 K": 0.97}}, "dielectric_response": {"method": "Perturbation theory in r²SCAN+rVV10 by our DFT code, on a shifted 2×2×2 mesh, with the ions' part from the harmonic modes at Γ. One soft mode can dominate that part in a cell.", "known_error": "These weren't themselves checked against measurements. In 356 oxide cells both constants were a median 2% above those of a method in VASP, whose static constant erred by about 25% against measured oxides. That one was 1.6 to 1.8 times too high for five of nine films with much La or Zr, and only 0.4 to 0.6 of the four highest measured constants, those of Nb₂O₅, SrTa₂O₆, LaLuO₃ and a bismuth borate.", "electronic_dielectric_constant": 4.42, "static_dielectric_constant": 19.0, "mean_born_charges_e": {"Hf": 4.9, "In": 3.4, "O": -2.37, "Zr": 4.92}}, "run_times": ["r²SCAN+rVV10 relaxation, perturbation theory with a field and Allen–Feldman sums in our DFT code (99 atoms): 640 s on 16 vCPUs (AMD EPYC)."]}